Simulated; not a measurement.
{"formula": "KTl2AuO2", "space_group": "Pnnm", "property": "Bader charges", "method": {"name": "r²SCAN+rVV10, with Bader's analysis of the density", "program": "our DFT code", "known_error": "In our tests on over 100 crystals, our DFT code's and VASP's mean charges of an element differed by 0.01 e in the median, and by about 0.3 e at most, in perchlorates, where our DFT code's match a calculation with all the electrons."}, "notes": ["A Bader charge is not an oxidation state: in a salt it's usually smaller, and in an alloy it also counts how the atoms share the space.", "Our own script averages the atoms' charges, and gives any maximum of the density on a bond between two like atoms of a non-metal or metalloid to those atoms.", "The values leave out spin–orbit coupling.", "The remaining notes are on the crystal's structure and ground state.", "With spin–orbit coupling a gap in r²SCAN+rVV10 is usually too narrow, so it needn't be nearer the real one than the gap without."], "caution": "The crystal's structure or ground state is in some doubt; see the notes after the results.", "values": {"mean_charges_e": {"K": 0.82, "Tl": 0.57, "Au": 0.25, "O": -1.11}, "mean_basin_volumes_Å3": {"K": 19.2, "Tl": 29.7, "Au": 28.2, "O": 13.5}}, "structure": {"cell": {"a": 6.532, "b": 11.724, "c": 3.491}, "sites": [["K", "2a", 0, 0, 0], ["Tl", "4g", 0.3368, 0.231, 0], ["Au", "2c", 0, 0.5, 0], ["O", "4g", 0.2478, 0.6024, 0]], "relaxed_in": "r²SCAN+rVV10", "starting_structure": "a calculated one, made by putting other elements into a structure from the Materials Project or the Crystallography Open Database and relaxing it with the learned potential PET-OMat"}, "ground_state": {"method": "r²SCAN+rVV10", "program": "our DFT code", "energy_above_hull_meV_per_atom": 96, "magnetic_order": "none"}, "notes_on_the_results": {"notes": ["The remaining notes are on the crystal's structure and ground state.", "In our tests on compounds of Rh, Ir, Pd, Pt or Au with oxygen or a halogen, so narrow a gap in r²SCAN+rVV10 was typically 45 to 65% narrower than HSE06's, which may itself be too wide."]}, "run_times": {"this_property": ["Our DFT code, r²SCAN+rVV10 single point with Bader charges (12 atoms, 162 k-points): 26 s on 4 vCPUs (Intel Xeon)."]}}